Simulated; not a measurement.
{"formula": "CaAcPS", "space_group": "R3m", "property": "spin–orbit splittings at the band edges", "method": {"name": "r²SCAN with spin–orbit coupling", "program": "dft", "known_error": "In our tests on 11 semiconductors with no atom heavier than tellurium, r²SCAN's split-off energies were typically 5% under the measured ones (in Carrier and Wei, arXiv:cond-mat/0403409), while its gaps are usually too narrow, and its spin splittings have had only one test against measurement (Sakano et al., arXiv:1205.3005)."}, "notes": ["The bands, and so the gap, were made self-consistent with spin–orbit coupling, with no atom moved.", "Coordinates of k are in the reciprocal axes of the conventional cell.", "The remaining notes are on the crystal's structure and ground state.", "The gap in r²SCAN+rVV10 is typically 20 to 30% too narrow, by our tests."], "structure": {"cell": {"a": 4.3, "c": 20.548}, "sites": [["Ca", "3a", 0, 0, 0], ["Ac", "3a", 0, 0, 0.4944], ["P", "3a", 0, 0, 0.7455], ["S", "3a", 0, 0, 0.252]], "relaxed_in": "r²SCAN+rVV10", "starting_structure": "a calculated one from the Alexandria database"}, "values": {"r²SCAN_gap_without_the_coupling_eV": 1.23, "r²SCAN_gap_with_the_coupling_eV": 1.2, "valence_top_at": "Γ", "conduction_bottom_at": "near k = (0.01, 0.5, 1)", "valence_spin_splitting_meV": 0, "valence_spin_splitting_coefficient_α_eV_Å": "under 0.05", "conduction_spin_splitting_meV": 3, "conduction_spin_splitting_coefficient_α_eV_Å": 0.18}, "ground_state": {"method": "r²SCAN+rVV10", "program": "dft", "energy_above_hull_meV_per_atom": 91, "magnetic_order": "none"}, "notes_on_the_results": {"notes": ["Without the coupling, the valence edge at Γ has three levels within 260 meV. With it, the second pair of levels there lies 60 meV lower than the first, and the third 307 meV lower. The closest fit to one threefold level has a split-off energy of 108 meV. That doesn't count as a value, since unrelated levels can fit an energy so far under their spread by chance.", "Without the coupling, the conduction edge isn't a threefold level that lies clear of the other bands, so it gets no split-off energy.", "Spins at the valence edge: the band's two branches lie within 1 meV of each other. Near Γ they have no splitting that is linear in k, or one with a coefficient under 0.05 eV Å.", "Spins at the conduction edge: the band's two branches lie 2.8 meV apart. The edge lies 0.008 Å⁻¹ from the zone-boundary point k = (0, 0.5, 1), where time reversal makes them meet, and under 1 meV lower than the band there. Near that point they part by 2αk, with a linear coefficient α of 0.18 eV Å along [1 0 0] and next to nothing across it. The spins keep mostly to one axis, roughly along [1 2 0]. Their component along it makes up 99% of their squared length, with each direction of k weighted by its splitting squared. The points that are equivalent to it, or nearly, have other axes, and over them all the share is 38%. Rashba's pattern makes up 56% of the spins' squared length, with the same weights."]}, "run_times": {"this_property": ["r²SCAN single point, 2 runs (4 atoms): 4 s (108 k-points) and 10 s (392 k-points) on 4 vCPUs (Intel Xeon).", "r²SCAN single point with band energies, 2 runs (4 atoms, 108 k-points): 5 s (bands at 8 k-points) and 11 s (bands at 68 k-points) on 4 vCPUs (Intel Xeon).", "r²SCAN+SOC single point with band energies (4 atoms, 108 k-points, with a search for the band edges over many further k-points): 28 s on 16 vCPUs (Intel Xeon).", "Together these used 9.5 vCPU-minutes."]}}